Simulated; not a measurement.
{"formula": "Th2Se5", "space_group": "Pbcn", "property": "relaxed structure and ground state", "method": {"name": "BLYP", "program": "dft", "in_general": "The crystal is relaxed with density functional theory in a plane-wave PAW code, using BLYP, a GGA functional, with spin. DFT starts from a learned potential's guess (PET-MAD or PET-OMat) where that lies near the starting structure, and from the starting structure too where the guess goes far. A few collinear magnetic orders are tried wherever a moment survives, and the relaxation keeps the starting symmetry unless such an order lowers it. All this is at 0 K, for perfectly ordered crystals, without zero-point energy, spin–orbit coupling, a Hubbard U or long-range dispersion forces."}, "notes": ["Thorium has no stable isotope, so this crystal is radioactive."], "values": {"volume_Å3_per_atom": 26.4, "density_g_per_cm3": 7.72, "formation_energy_eV_per_atom": -1.514, "band_gap_eV": 0.78, "least_direct_gap_eV": 0.81, "magnetic_order": "none"}, "structure": {"cell": {"a": 8.21, "b": 10.963, "c": 8.214}, "sites": [["Th", "8d", 0.2624, 0.1485, -0.0126], ["Se", "4c", 0, 0.75, 0.25], ["Se", "8d", 0.1115, 0.1017, 0.3602], ["Se", "8d", 0.1318, 0.3932, 0.1163]], "relaxed_in": "BLYP", "starting_structure": "a measured one from the Crystallography Open Database", "before_relaxation": {"space_group": "Pbcn", "cell": {"a": 7.922, "b": 10.715, "c": 7.938}, "sites": [["Th", "8d", 0.245, 0.147, 0.007], ["Se", "4c", 0, 0.755, 0.25], ["Se", "8d", 0.1, 0.112, 0.372], ["Se", "8d", 0.14, 0.4, 0.129]]}}, "measured": ["Measured at an unlisted temperature: a = 7.922 Å, b = 10.715 Å and c = 7.938 Å (Zeitschrift für Kristallographie 214, 341, 1999; COD 8103517). The relaxed volume is 9.7% larger. In the measured cell, the relaxed fractional coordinates put every atom within 0.21 Å of its measured place. One Th atom's nearest neighbours in the measured crystal include Se at 2.92 Å, and in the relaxed one those two lie 3.35 Å apart."], "notes_on_the_results": {"notes": ["Relaxed Th₂Se₅: space group Pbcn, 28 atoms in the primitive cell, 26.40 Å³ per atom, 7.72 g/cm³", "Neighbours: Th has 10 Se at 3.08 to 3.35 Å. Se1 has 4 Th at 3.11 Å. Se2 has 2 Se at 2.57 and 2.98 Å and 4 Th at 3.11 to 3.35 Å. Se3 has 2 Se at 2.98 and 3.08 Å and 4 Th at 3.08 to 3.20 Å.", "DFT ends in this structure both from the starting structure and from a learned potential's guess.", "Formation energy: −1.514 eV per atom, from fcc Th (space group Fm-3m) and trigonal Se (space group P3_121).", "Magnetism: no moments survive from a start with parallel spins.", "Band gap (BLYP): 0.78 eV, indirect, from a point near k = (0.43, 0.5, 0.07) to a point near k = (0.3, 0, 0.2). The least direct gap is 0.81 eV, at a point near k = (0.43, 0, 0.07). Here k is in the reciprocal axes of the conventional cell."]}, "run_times": {"this_calculation": ["The learned potential PET-MAD, first guess at the structure, which DFT may not use (28 atoms): 11 s on 4 vCPUs (Intel Xeon).", "BLYP single point, 3 runs (28 atoms): from 28 s (3×3×3 k-mesh, spin-polarised) to 83 s (72 k-points) on 4 vCPUs, summing to 2.3 min.", "BLYP relaxation, 3 runs (28 atoms): from 24 s (3×3×3 k-mesh, 7 steps) to 34 s (72 k-points, 6 steps) on 16 vCPUs, summing to 90 s.", "BLYP relaxation (28 atoms, 8 k-points, 6 steps): 23 s on 4 vCPUs (AMD EPYC).", "BLYP single point with band energies, 6 runs (28 atoms, 36 k-points): from 22 s (bands at 56 k-points) to 45 s (bands at 67 k-points) on 16 vCPUs, summing to 2.9 min.", "Together these used 82 vCPU-minutes."]}}